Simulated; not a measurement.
{"material": "amorphous Ge₀.₆Ba₀.₄O₁.₆ on 4H-SiC", "family": "amorphous insulators on GaN and silicon carbide", "design": {"channel": "4H-SiC", "host": "Ge", "guest": "Ba", "share": 0.4, "nitrogen": 0}, "what": "one periodic stack of amorphous Ge₀.₆Ba₀.₄O₁.₆ and 4H-SiC(0001), with two interfaces", "formula": "Ba15C120Ge23H24O73Si120", "method": "Quenched from the melt with the learned potential PET-MAD, and partly relaxed in r²SCAN with the channel's inner planes held. The barriers use this stack's line-up, HSE06 edges for the channel, and dielectric-dependent PBE0 edges for the vibrating glass. The channel is two mirrored halves, whose backs are capped with hydrogen and face each other across a gap.", "check_against_measurements": {"summary": "Barriers for holes were compared with 18 photoemission values from three groups, mostly of simple oxides on GaN. A change of insulator within one group's values was 0.63 eV off, against 1.03 eV for predicting no change, but among the metal oxides alone it was hardly better than predicting no change. Barriers for electrons failed the same check (1.6 eV off, no better than no change), and oxynitrides, the interface's own dipole and the other properties are unchecked.", "properties": {"barrier for holes": {"bar": "missed, with an error in a change of 0.63 eV, where 0.5 was allowed and predicting no change gives 1.03", "least_change_taken_as_resolved": "0.65 eV"}}, "failed": {"barrier for electrons": "an error in a change of 1.63 eV, against a bar of 0.50 and 1.60 for predicting no change"}}, "known_limit": "Against 12 measured cases on GaN and SiC, ten of this method's conduction edges were within about 0.8 eV, as often high as low. MgO's was about 3 eV too low, and that of an oxide of Al and Ti 1.5 eV too high. So a change in the barrier for electrons between insulators was no better than predicting none.", "caveats": ["By our own rule, a cell is partly crystallised if its cations' strongest Bragg peak is over half a perfect crystal's. Glassy ones have 0.15 to 0.4 of it, and some lie between.", "The hybrid's gaps of these glasses can miss those of real films by about 2 eV either way. Silica's is 9.9 eV against a measured 8.9 (Afanas'ev and Stesmans, 2000), and MgO's barriers on GaN are 2.3 eV for holes and 0.1 for electrons, against a measured 1.2 and 2.8 (Supardan and colleagues, 2019)."], "quench_ps": 13.8, "partly_crystallised": false, "strongest_bragg_peak_of_the_cations": 0.272, "barriers_ev": {"electrons": 0.745, "holes": 2.176}, "r2scan_gap_at_one_k_point_ev": 2.01, "largest_force_left_ev_angstrom": 0.229, "structure_from_learned_potential": {"lattice_angstrom": [[9.228, 5.328, 0.0], [-9.228, 5.328, 0.0], [0.0, 0.0, 48.354]], "sites_fractional": [["Si", 0.0023, 0.5002, 0.5677], ["Si", 0.1651, 0.8353, 0.5692], ["Si", 0.9965, 0.0054, 0.569], ["Si", 0.1705, 0.3387, 0.5668], ["Si", 0.3389, 0.6729, 0.5696], ["Si", 0.34, 0.175, 0.5682], ["Si", 0.5026, 0.4996, 0.5669], ["Si", 0.6735, 0.8464, 0.5652], ["Si", 0.5017, 0.0031, 0.5571], ["Si", 0.6672, 0.3364, 0.5666], ["Si", 0.8332, 0.6721, 0.5695], ["Si", 0.8365, 0.1717, 0.5637], ["C", 0.1687, 0.6694, 0.5554], ["C", 0.3337, 0.0037, 0.5546], ["C", 0.1691, 0.1691, 0.5555], ["C", 0.3373, 0.5047, 0.5546], ["C", 0.5019, 0.8362, 0.5526], ["C", 0.5026, 0.3358, 0.5528], ["C", 0.6669, 0.6718, 0.5547], ["C", 0.8385, 0.007, 0.5519], ["C", 0.6685, 0.1715, 0.5524], ["C", 0.8357, 0.5033, 0.5551], ["C", 0.0005, 0.839, 0.5554], ["C", 0.0041, 0.3379, 0.5529], ["Si", 0.1663, 0.6666, 0.5158], ["Si", 0.3318, 0.0004, 0.5143], ["Si", 0.1669, 0.1669, 0.5156], ["Si", 0.3338, 0.5009, 0.5153], ["Si", 0.4997, 0.8321, 0.5136], ["Si", 0.5002, 0.3341, 0.5145], ["Si", 0.667, 0.6673, 0.5153], ["Si", 0.8352, 0.0008, 0.5139], ["Si", 0.6676, 0.1684, 0.5132], ["Si", 0.8341, 0.5015, 0.5155], ["Si", 0.9995, 0.834, 0.5159], ["Si", 0.0016, 0.3347, 0.5143], ["C", 0.1667, 0.5, 0.5018], ["C", 0.3333, 0.8333, 0.5018], ["C", 0.1667, 1.0, 0.5018], ["C", 0.3333, 0.3333, 0.5018], ["C", 0.5, 0.6667, 0.5018], ["C", 0.5, 0.1667, 0.5018], ["C", 0.6667, 0.5, 0.5018], ["C", 0.8333, 0.8333, 0.5018], ["C", 0.6667, 1.0, 0.5018], ["C", 0.8333, 0.3333, 0.5018], ["C", 0.0, 0.6667, 0.5018], ["C", 0.0, 0.1667, 0.5018], ["Si", 0.1667, 0.5, 0.4626], ["Si", 0.3333, 0.8333, 0.4626], ["Si", 0.1667, 1.0, 0.4626], ["Si", 0.3333, 0.3333, 0.4626], ["Si", 0.5, 0.6667, 0.4626], ["Si", 0.5, 0.1667, 0.4626], ["Si", 0.6667, 0.5, 0.4626], ["Si", 0.8333, 0.8333, 0.4626], ["Si", 0.6667, 1.0, 0.4626], ["Si", 0.8333, 0.3333, 0.4626], ["Si", 0.0, 0.6667, 0.4626], ["Si", 0.0, 0.1667, 0.4626], ["C", 0.1667, 0.6667, 0.4496], ["C", 0.3333, 0.0, 0.4496], ["C", 0.1667, 0.1667, 0.4496], ["C", 0.3333, 0.5, 0.4496], ["C", 0.5, 0.8333, 0.4496], ["C", 0.5, 0.3333, 0.4496], ["C", 0.6667, 0.6667, 0.4496], ["C", 0.8333, 0.0, 0.4496], ["C", 0.6667, 0.1667, 0.4496], ["C", 0.8333, 0.5, 0.4496], ["C", 0.0, 0.8333, 0.4496], ["C", 0.0, 0.3333, 0.4496], ["Si", 0.1667, 0.6667, 0.4105], ["Si", 0.3333, 0.0, 0.4105], ["Si", 0.1667, 0.1667, 0.4105], ["Si", 0.3333, 0.5, 0.4105], ["Si", 0.5, 0.8333, 0.4105], ["Si", 0.5, 0.3333, 0.4105], ["Si", 0.6667, 0.6667, 0.4105], ["Si", 0.8333, 0.0, 0.4105], ["Si", 0.6667, 0.1667, 0.4105], ["Si", 0.8333, 0.5, 0.4105], ["Si", 0.0, 0.8333, 0.4105], ["Si", 0.0, 0.3333, 0.4105], ["C", 1.0, 0.5, 0.3976], ["C", 0.1667, 0.8333, 0.3976], ["C", 0.0, 0.0, 0.3976], ["C", 0.1667, 0.3333, 0.3976], ["C", 0.3333, 0.6667, 0.3976], ["C", 0.3333, 0.1667, 0.3976], ["C", 0.5, 0.5, 0.3976], ["C", 0.6667, 0.8333, 0.3976], ["C", 0.5, 1.0, 0.3976], ["C", 0.6667, 0.3333, 0.3976], ["C", 0.8333, 0.6667, 0.3976], ["C", 0.8333, 0.1667, 0.3976], ["Si", 1.0, 0.5, 0.3585], ["Si", 0.1667, 0.8333, 0.3585], ["Si", 0.0, 0.0, 0.3585], ["Si", 0.1667, 0.3333, 0.3585], ["Si", 0.3333, 0.6667, 0.3585], ["Si", 0.3333, 0.1667, 0.3585], ["Si", 0.5, 0.5, 0.3585], ["Si", 0.6667, 0.8333, 0.3585], ["Si", 0.5, 1.0, 0.3585], ["Si", 0.6667, 0.3333, 0.3585], ["Si", 0.8333, 0.6667, 0.3585], ["Si", 0.8333, 0.1667, 0.3585], ["C", 0.1667, 0.6667, 0.3454], ["C", 0.3333, 0.0, 0.3454], ["C", 0.1667, 0.1667, 0.3454], ["C", 0.3333, 0.5, 0.3454], ["C", 0.5, 0.8333, 0.3454], ["C", 0.5, 0.3333, 0.3454], ["C", 0.6667, 0.6667, 0.3454], ["C", 0.8333, 0.0, 0.3454], ["C", 0.6667, 0.1667, 0.3454], ["C", 0.8333, 0.5, 0.3454], ["C", 0.0, 0.8333, 0.3454], ["C", 0.0, 0.3333, 0.3454], ["H", 0.1667, 0.6667, 0.3233], ["H", 0.3333, 0.0, 0.3233], ["H", 0.1667, 0.1667, 0.3233], ["H", 0.3333, 0.5, 0.3233], ["H", 0.5, 0.8333, 0.3233], ["H", 0.5, 0.3333, 0.3233], ["H", 0.6667, 0.6667, 0.3233], ["H", 0.8333, 0.0, 0.3233], ["H", 0.6667, 0.1667, 0.3233], ["H", 0.8333, 0.5, 0.3233], ["H", 0.0, 0.8333, 0.3233], ["H", 0.0, 0.3333, 0.3233], ["Si", 0.997, 0.4948, 0.999], ["Si", 0.1676, 0.8343, 0.0001], ["Si", 0.9997, 0.0028, 0.0013], ["Si", 0.1645, 0.3323, 0.9996], ["Si", 0.333, 0.6688, 0.0003], ["Si", 0.3321, 0.1657, 0.9986], ["Si", 0.4976, 0.4977, 0.9995], ["Si", 0.6627, 0.8319, 0.0021], ["Si", 0.4977, 0.0013, 0.0004], ["Si", 0.6637, 0.3378, 0.9984], ["Si", 0.8343, 0.6717, 0.9994], ["Si", 0.8283, 0.1617, 0.0008], ["C", 0.1634, 0.6641, 0.0125], ["C", 0.332, 0.9998, 0.0135], ["C", 0.1665, 0.1682, 0.0129], ["C", 0.3322, 0.5008, 0.0121], ["C", 0.4978, 0.8344, 0.0138], ["C", 0.4986, 0.3335, 0.0128], ["C", 0.6645, 0.665, 0.013], ["C", 0.831, 0.9984, 0.0143], ["C", 0.6649, 0.1699, 0.0119], ["C", 0.8332, 0.502, 0.0116], ["C", 0.0015, 0.8357, 0.0127], ["C", 0.9967, 0.3299, 0.0128], ["Si", 0.1659, 0.6661, 0.0518], ["Si", 0.3331, 0.0001, 0.0521], ["Si", 0.167, 0.1671, 0.0519], ["Si", 0.3332, 0.5, 0.0517], ["Si", 0.4993, 0.8335, 0.0525], ["Si", 0.4999, 0.3333, 0.0517], ["Si", 0.6662, 0.6658, 0.0521], ["Si", 0.8332, 0.0, 0.0528], ["Si", 0.6661, 0.1677, 0.0517], ["Si", 0.8332, 0.5003, 0.0514], ["Si", 0.0005, 0.8337, 0.052], ["Si", 0.9995, 0.3327, 0.052], ["C", 0.1667, 0.5, 0.065], ["C", 0.3333, 0.8333, 0.065], ["C", 0.1667, 1.0, 0.065], ["C", 0.3333, 0.3333, 0.065], ["C", 0.5, 0.6667, 0.065], ["C", 0.5, 0.1667, 0.065], ["C", 0.6667, 0.5, 0.065], ["C", 0.8333, 0.8333, 0.065], ["C", 0.6667, 1.0, 0.065], ["C", 0.8333, 0.3333, 0.065], ["C", 0.0, 0.6667, 0.065], ["C", 0.0, 0.1667, 0.065], ["Si", 0.1667, 0.5, 0.1041], ["Si", 0.3333, 0.8333, 0.1041], ["Si", 0.1667, 1.0, 0.1041], ["Si", 0.3333, 0.3333, 0.1041], ["Si", 0.5, 0.6667, 0.1041], ["Si", 0.5, 0.1667, 0.1041], ["Si", 0.6667, 0.5, 0.1041], ["Si", 0.8333, 0.8333, 0.1041], ["Si", 0.6667, 1.0, 0.1041], ["Si", 0.8333, 0.3333, 0.1041], ["Si", 0.0, 0.6667, 0.1041], ["Si", 0.0, 0.1667, 0.1041], ["C", 0.1667, 0.6667, 0.1172], ["C", 0.3333, 0.0, 0.1172], ["C", 0.1667, 0.1667, 0.1172], ["C", 0.3333, 0.5, 0.1172], ["C", 0.5, 0.8333, 0.1172], ["C", 0.5, 0.3333, 0.1172], ["C", 0.6667, 0.6667, 0.1172], ["C", 0.8333, 0.0, 0.1172], ["C", 0.6667, 0.1667, 0.1172], ["C", 0.8333, 0.5, 0.1172], ["C", 0.0, 0.8333, 0.1172], ["C", 0.0, 0.3333, 0.1172], ["Si", 0.1667, 0.6667, 0.1562], ["Si", 0.3333, 0.0, 0.1562], ["Si", 0.1667, 0.1667, 0.1562], ["Si", 0.3333, 0.5, 0.1562], ["Si", 0.5, 0.8333, 0.1562], ["Si", 0.5, 0.3333, 0.1562], ["Si", 0.6667, 0.6667, 0.1562], ["Si", 0.8333, 0.0, 0.1562], ["Si", 0.6667, 0.1667, 0.1562], ["Si", 0.8333, 0.5, 0.1562], ["Si", 0.0, 0.8333, 0.1562], ["Si", 0.0, 0.3333, 0.1562], ["C", 1.0, 0.5, 0.1691], ["C", 0.1667, 0.8333, 0.1691], ["C", 0.0, 0.0, 0.1691], ["C", 0.1667, 0.3333, 0.1691], ["C", 0.3333, 0.6667, 0.1691], ["C", 0.3333, 0.1667, 0.1691], ["C", 0.5, 0.5, 0.1691], ["C", 0.6667, 0.8333, 0.1691], ["C", 0.5, 1.0, 0.1691], ["C", 0.6667, 0.3333, 0.1691], ["C", 0.8333, 0.6667, 0.1691], ["C", 0.8333, 0.1667, 0.1691], ["Si", 1.0, 0.5, 0.2083], ["Si", 0.1667, 0.8333, 0.2083], ["Si", 0.0, 0.0, 0.2083], ["Si", 0.1667, 0.3333, 0.2083], ["Si", 0.3333, 0.6667, 0.2083], ["Si", 0.3333, 0.1667, 0.2083], ["Si", 0.5, 0.5, 0.2083], ["Si", 0.6667, 0.8333, 0.2083], ["Si", 0.5, 1.0, 0.2083], ["Si", 0.6667, 0.3333, 0.2083], ["Si", 0.8333, 0.6667, 0.2083], ["Si", 0.8333, 0.1667, 0.2083], ["C", 0.1667, 0.6667, 0.2213], ["C", 0.3333, 0.0, 0.2213], ["C", 0.1667, 0.1667, 0.2213], ["C", 0.3333, 0.5, 0.2213], ["C", 0.5, 0.8333, 0.2213], ["C", 0.5, 0.3333, 0.2213], ["C", 0.6667, 0.6667, 0.2213], ["C", 0.8333, 0.0, 0.2213], ["C", 0.6667, 0.1667, 0.2213], ["C", 0.8333, 0.5, 0.2213], ["C", 0.0, 0.8333, 0.2213], ["C", 0.0, 0.3333, 0.2213], ["H", 0.1667, 0.6667, 0.2435], ["H", 0.3333, 0.0, 0.2435], ["H", 0.1667, 0.1667, 0.2435], ["H", 0.3333, 0.5, 0.2435], ["H", 0.5, 0.8333, 0.2435], ["H", 0.5, 0.3333, 0.2435], ["H", 0.6667, 0.6667, 0.2435], ["H", 0.8333, 0.0, 0.2435], ["H", 0.6667, 0.1667, 0.2435], ["H", 0.8333, 0.5, 0.2435], ["H", 0.0, 0.8333, 0.2435], ["H", 0.0, 0.3333, 0.2435], ["O", 0.6912, 0.9958, 0.6445], ["Ge", 0.763, 0.1101, 0.7772], ["O", 0.8299, 0.1826, 0.597], ["Ge", 0.8157, 0.7968, 0.6927], ["O", 0.809, 0.7638, 0.776], ["Ba", 0.4338, 0.9582, 0.6267], ["O", 0.3264, 0.5946, 0.8644], ["O", 0.7747, 0.3826, 0.6927], ["O", 0.4784, 0.1084, 0.8506], ["O", 0.8105, 0.8893, 0.9227], ["O", 0.4672, 0.2216, 0.6493], ["O", 0.6668, 0.4676, 0.6486], ["Ge", 0.34, 0.0213, 0.6965], ["O", 0.619, 0.7028, 0.691], ["O", 0.3614, 0.1872, 0.6018], ["O", 0.4124, 0.0828, 0.7699], ["Ge", 0.1882, 0.4422, 0.8484], ["Ge", 0.5348, 0.3491, 0.621], ["O", 0.2476, 0.8237, 0.8396], ["O", 0.0836, 0.5965, 0.6961], ["O", 0.3635, 0.8524, 0.9164], ["Ge", 0.4308, 0.9366, 0.755], ["O", 0.2703, 0.9211, 0.6662], ["O", 0.2197, 0.4517, 0.7721], ["O", 0.5143, 0.5806, 0.7923], ["Ge", 0.9139, 0.9214, 0.7583], ["O", 0.994, 0.7854, 0.9137], ["O", 0.5274, 0.4136, 0.7036], ["Ba", 0.755, 0.3001, 0.8326], ["O", 0.9665, 0.2302, 0.9237], ["O", 0.2706, 0.3692, 0.8264], ["O", 0.5336, 0.1564, 0.6952], ["O", 0.6536, 0.3162, 0.6001], ["Ge", 0.1453, 0.4784, 0.6855], ["Ba", 0.635, 0.3662, 0.7562], ["O", 0.6611, 0.3505, 0.9642], ["O", 0.1804, 0.8345, 0.9659], ["O", 0.8393, 0.6861, 0.9662], ["Ge", 0.0584, 0.3774, 0.6226], ["O", 0.8706, 0.9087, 0.7226], ["Ba", 0.1743, 0.1263, 0.6489], ["Ge", 0.5674, 0.4128, 0.9427], ["O", 0.8257, 0.6746, 0.6023], ["O", 0.3389, 0.6856, 0.9661], ["O", 0.7324, 0.5069, 0.8047], ["O", 0.0027, 0.4824, 0.6022], ["Ge", 0.2631, 0.0905, 0.7831], ["O", 0.2091, 0.0472, 0.8168], ["Ge", 0.8224, 0.9868, 0.9528], ["Ge", 0.2898, 0.0004, 0.8465], ["Ge", 0.9092, 0.5475, 0.7085], ["O", 0.1428, 0.5065, 0.6493], ["O", 0.8962, 0.5555, 0.7431], ["Ge", 0.4622, 0.5225, 0.688], ["O", 0.7211, 0.0451, 0.8104], ["O", 0.1728, 0.5189, 0.9187], ["O", 0.4664, 0.2985, 0.9168], ["Ba", 0.169, 0.2568, 0.7331], ["O", 0.0301, 0.3055, 0.6968], ["O", 0.7239, 0.7623, 0.832], ["O", 0.9851, 0.0052, 0.9671], ["O", 0.1707, 0.3447, 0.6008], ["Ba", 0.1021, 0.6691, 0.8828], ["O", 0.9665, 0.211, 0.6408], ["O", 0.0898, 0.2884, 0.8711], ["O", 0.5067, 0.4772, 0.6007], ["O", 0.2474, 0.1128, 0.7025], ["O", 0.8148, 0.1373, 0.9666], ["Ge", 0.6985, 0.6489, 0.805], ["O", 0.181, 0.0101, 0.8721], ["Ba", 0.943, 0.0051, 0.8459], ["O", 0.8148, 0.2912, 0.7768], ["O", 0.6759, 0.5742, 0.9215], ["Ba", 0.0796, 0.5866, 0.7832], ["Ba", 0.5703, 0.1314, 0.9014], ["O", 0.3459, 0.281, 0.7771], ["Ge", 0.8389, 0.7318, 0.931], ["O", 0.884, 0.6792, 0.6914], ["Ba", 0.4824, 0.8162, 0.8262], ["Ge", 0.9278, 0.2588, 0.8884], ["Ge", 0.5941, 0.3334, 0.6777], ["Ba", 0.7648, 0.1083, 0.6932], ["O", 0.058, 0.4703, 0.8326], ["O", 0.9916, 0.473, 0.9651], ["O", 0.9734, 0.0207, 0.6029], ["Ge", 0.3359, 0.4306, 0.793], ["O", 0.3137, 0.5304, 0.7037], ["O", 0.686, 0.8899, 0.5976], ["O", 0.4954, 0.4945, 0.9653], ["O", 0.6245, 0.0238, 0.7505], ["O", 0.3505, 0.9056, 0.7222], ["O", 0.489, 0.9906, 0.9664], ["Ba", 0.4425, 0.6311, 0.9129], ["Ge", 0.8286, 0.0503, 0.6197], ["O", 0.1767, 0.8498, 0.6021], ["O", 0.3568, 0.7965, 0.7775], ["Ge", 0.07, 0.3964, 0.9431], ["O", 0.9083, 0.0817, 0.7653], ["O", 0.3316, 0.1649, 0.966], ["Ge", 0.3351, 0.8391, 0.9512], ["O", 0.8679, 0.3821, 0.886], ["O", 0.106, 0.9936, 0.7617], ["O", 0.8845, 0.9006, 0.6637], ["O", 0.7888, 0.096, 0.8756], ["Ba", 0.9987, 0.6849, 0.6402], ["O", 0.3953, 0.4555, 0.656], ["Ba", 0.6101, 0.6976, 0.6334], ["O", 0.1603, 0.335, 0.9656], ["O", 0.6664, 0.8401, 0.9681], ["O", 0.3685, 0.6978, 0.6018], ["Ba", 0.1794, 0.0986, 0.9222]]}, "structure_after_r2scan": {"lattice_angstrom": [[9.228, 5.328, 0.0], [-9.228, 5.328, 0.0], [0.0, 0.0, 48.354]], "sites_fractional": [["Si", 0.0011, 0.4953, 0.568], ["Si", 0.1652, 0.8332, 0.5695], ["Si", 0.9953, 0.0004, 0.5681], ["Si", 0.1701, 0.3348, 0.5662], ["Si", 0.3363, 0.6671, 0.5691], ["Si", 0.3373, 0.1729, 0.5684], ["Si", 0.5022, 0.4962, 0.567], ["Si", 0.6707, 0.8419, 0.565], ["Si", 0.501, 0.0012, 0.5575], ["Si", 0.6628, 0.3319, 0.5674], ["Si", 0.8341, 0.6684, 0.5696], ["Si", 0.8343, 0.168, 0.5639], ["C", 0.1667, 0.6661, 0.5556], ["C", 0.3328, 0.0019, 0.5548], ["C", 0.167, 0.1653, 0.555], ["C", 0.3367, 0.5012, 0.5543], ["C", 0.4995, 0.8333, 0.5527], ["C", 0.5004, 0.3326, 0.5528], ["C", 0.6669, 0.669, 0.5549], ["C", 0.8362, 0.0034, 0.5519], ["C", 0.6678, 0.1694, 0.5525], ["C", 0.8341, 0.4989, 0.5557], ["C", 0.0004, 0.8354, 0.5552], ["C", 0.0026, 0.334, 0.553], ["Si", 0.1658, 0.6658, 0.5159], ["Si", 0.332, 0.0002, 0.5144], ["Si", 0.1668, 0.1662, 0.5154], ["Si", 0.3339, 0.5002, 0.5153], ["Si", 0.4993, 0.832, 0.5136], ["Si", 0.4997, 0.3335, 0.5146], ["Si", 0.667, 0.6668, 0.5154], ["Si", 0.8349, 0.0004, 0.5139], ["Si", 0.6673, 0.168, 0.5133], ["Si", 0.8336, 0.5004, 0.5158], ["Si", 0.9996, 0.8332, 0.5158], ["Si", 0.0012, 0.334, 0.5144], ["C", 0.1667, 0.5, 0.5018], ["C", 0.3333, 0.8333, 0.5018], ["C", 0.1667, 1.0, 0.5018], ["C", 0.3333, 0.3333, 0.5018], ["C", 0.5, 0.6667, 0.5018], ["C", 0.5, 0.1667, 0.5018], ["C", 0.6667, 0.5, 0.5018], ["C", 0.8333, 0.8333, 0.5018], ["C", 0.6667, 1.0, 0.5018], ["C", 0.8333, 0.3333, 0.5018], ["C", 0.0, 0.6667, 0.5018], ["C", 0.0, 0.1667, 0.5018], ["Si", 0.1667, 0.5, 0.4626], ["Si", 0.3333, 0.8333, 0.4626], ["Si", 0.1667, 1.0, 0.4626], ["Si", 0.3333, 0.3333, 0.4626], ["Si", 0.5, 0.6667, 0.4626], ["Si", 0.5, 0.1667, 0.4626], ["Si", 0.6667, 0.5, 0.4626], ["Si", 0.8333, 0.8333, 0.4626], ["Si", 0.6667, 1.0, 0.4626], ["Si", 0.8333, 0.3333, 0.4626], ["Si", 0.0, 0.6667, 0.4626], ["Si", 0.0, 0.1667, 0.4626], ["C", 0.1667, 0.6667, 0.4496], ["C", 0.3333, 0.0, 0.4496], ["C", 0.1667, 0.1667, 0.4496], ["C", 0.3333, 0.5, 0.4496], ["C", 0.5, 0.8333, 0.4496], ["C", 0.5, 0.3333, 0.4496], ["C", 0.6667, 0.6667, 0.4496], ["C", 0.8333, 0.0, 0.4496], ["C", 0.6667, 0.1667, 0.4496], ["C", 0.8333, 0.5, 0.4496], ["C", 0.0, 0.8333, 0.4496], ["C", 0.0, 0.3333, 0.4496], ["Si", 0.1667, 0.6667, 0.4105], ["Si", 0.3333, 0.0, 0.4105], ["Si", 0.1667, 0.1667, 0.4105], ["Si", 0.3333, 0.5, 0.4105], ["Si", 0.5, 0.8333, 0.4105], ["Si", 0.5, 0.3333, 0.4105], ["Si", 0.6667, 0.6667, 0.4105], ["Si", 0.8333, 0.0, 0.4105], ["Si", 0.6667, 0.1667, 0.4105], ["Si", 0.8333, 0.5, 0.4105], ["Si", 0.0, 0.8333, 0.4105], ["Si", 0.0, 0.3333, 0.4105], ["C", 1.0, 0.5, 0.3976], ["C", 0.1667, 0.8333, 0.3976], ["C", 0.0, 0.0, 0.3976], ["C", 0.1667, 0.3333, 0.3976], ["C", 0.3333, 0.6667, 0.3976], ["C", 0.3333, 0.1667, 0.3976], ["C", 0.5, 0.5, 0.3976], ["C", 0.6667, 0.8333, 0.3976], ["C", 0.5, 1.0, 0.3976], ["C", 0.6667, 0.3333, 0.3976], ["C", 0.8333, 0.6667, 0.3976], ["C", 0.8333, 0.1667, 0.3976], ["Si", 1.0, 0.5, 0.3585], ["Si", 0.1667, 0.8333, 0.3585], ["Si", 0.0, 0.0, 0.3585], ["Si", 0.1667, 0.3333, 0.3585], ["Si", 0.3333, 0.6667, 0.3585], ["Si", 0.3333, 0.1667, 0.3585], ["Si", 0.5, 0.5, 0.3585], ["Si", 0.6667, 0.8333, 0.3585], ["Si", 0.5, 1.0, 0.3585], ["Si", 0.6667, 0.3333, 0.3585], ["Si", 0.8333, 0.6667, 0.3585], ["Si", 0.8333, 0.1667, 0.3585], ["C", 0.1667, 0.6667, 0.3454], ["C", 0.3333, 0.0, 0.3454], ["C", 0.1667, 0.1667, 0.3454], ["C", 0.3333, 0.5, 0.3454], ["C", 0.5, 0.8333, 0.3454], ["C", 0.5, 0.3333, 0.3454], ["C", 0.6667, 0.6667, 0.3454], ["C", 0.8333, 0.0, 0.3454], ["C", 0.6667, 0.1667, 0.3454], ["C", 0.8333, 0.5, 0.3454], ["C", 0.0, 0.8333, 0.3454], ["C", 0.0, 0.3333, 0.3454], ["H", 0.1667, 0.6667, 0.3233], ["H", 0.3333, 0.0, 0.3233], ["H", 0.1667, 0.1667, 0.3233], ["H", 0.3333, 0.5, 0.3233], ["H", 0.5, 0.8333, 0.3233], ["H", 0.5, 0.3333, 0.3233], ["H", 0.6667, 0.6667, 0.3233], ["H", 0.8333, 0.0, 0.3233], ["H", 0.6667, 0.1667, 0.3233], ["H", 0.8333, 0.5, 0.3233], ["H", 0.0, 0.8333, 0.3233], ["H", 0.0, 0.3333, 0.3233], ["Si", 0.9953, 0.4914, 0.999], ["Si", 0.1669, 0.8335, 0.9999], ["Si", 0.9993, 0.0012, 0.0012], ["Si", 0.1636, 0.3294, 0.0006], ["Si", 0.3319, 0.6655, 0.0006], ["Si", 0.3359, 0.1692, 0.9992], ["Si", 0.4957, 0.4965, 0.0003], ["Si", 0.6653, 0.8348, 0.0007], ["Si", 0.4976, 0.9995, 0.0001], ["Si", 0.6633, 0.3351, 0.9991], ["Si", 0.8335, 0.6689, 0.9989], ["Si", 0.8301, 0.1621, 0.0014], ["C", 0.1625, 0.663, 0.0121], ["C", 0.3323, 0.0, 0.013], ["C", 0.1674, 0.1661, 0.013], ["C", 0.3305, 0.4987, 0.0127], ["C", 0.4981, 0.8329, 0.0133], ["C", 0.5, 0.3341, 0.0136], ["C", 0.6647, 0.6659, 0.0121], ["C", 0.832, 0.9982, 0.0144], ["C", 0.6647, 0.1675, 0.012], ["C", 0.8329, 0.5004, 0.0115], ["C", 0.0005, 0.8338, 0.0124], ["C", 0.9974, 0.3295, 0.0136], ["Si", 0.1655, 0.6657, 0.0517], ["Si", 0.3331, 0.0, 0.0519], ["Si", 0.1669, 0.1665, 0.052], ["Si", 0.3329, 0.4997, 0.052], ["Si", 0.4996, 0.8332, 0.0522], ["Si", 0.5001, 0.3334, 0.0521], ["Si", 0.6663, 0.6662, 0.0516], ["Si", 0.8332, 0.9997, 0.0527], ["Si", 0.6658, 0.167, 0.0518], ["Si", 0.8332, 0.5001, 0.0514], ["Si", 0.0004, 0.8334, 0.0518], ["Si", 0.9995, 0.3326, 0.0523], ["C", 0.1667, 0.5, 0.065], ["C", 0.3333, 0.8333, 0.065], ["C", 0.1667, 1.0, 0.065], ["C", 0.3333, 0.3333, 0.065], ["C", 0.5, 0.6667, 0.065], ["C", 0.5, 0.1667, 0.065], ["C", 0.6667, 0.5, 0.065], ["C", 0.8333, 0.8333, 0.065], ["C", 0.6667, 1.0, 0.065], ["C", 0.8333, 0.3333, 0.065], ["C", 0.0, 0.6667, 0.065], ["C", 0.0, 0.1667, 0.065], ["Si", 0.1667, 0.5, 0.1041], ["Si", 0.3333, 0.8333, 0.1041], ["Si", 0.1667, 1.0, 0.1041], ["Si", 0.3333, 0.3333, 0.1041], ["Si", 0.5, 0.6667, 0.1041], ["Si", 0.5, 0.1667, 0.1041], ["Si", 0.6667, 0.5, 0.1041], ["Si", 0.8333, 0.8333, 0.1041], ["Si", 0.6667, 1.0, 0.1041], ["Si", 0.8333, 0.3333, 0.1041], ["Si", 0.0, 0.6667, 0.1041], ["Si", 0.0, 0.1667, 0.1041], ["C", 0.1667, 0.6667, 0.1172], ["C", 0.3333, 0.0, 0.1172], ["C", 0.1667, 0.1667, 0.1172], ["C", 0.3333, 0.5, 0.1172], ["C", 0.5, 0.8333, 0.1172], ["C", 0.5, 0.3333, 0.1172], ["C", 0.6667, 0.6667, 0.1172], ["C", 0.8333, 0.0, 0.1172], ["C", 0.6667, 0.1667, 0.1172], ["C", 0.8333, 0.5, 0.1172], ["C", 0.0, 0.8333, 0.1172], ["C", 0.0, 0.3333, 0.1172], ["Si", 0.1667, 0.6667, 0.1562], ["Si", 0.3333, 0.0, 0.1562], ["Si", 0.1667, 0.1667, 0.1562], ["Si", 0.3333, 0.5, 0.1562], ["Si", 0.5, 0.8333, 0.1562], ["Si", 0.5, 0.3333, 0.1562], ["Si", 0.6667, 0.6667, 0.1562], ["Si", 0.8333, 0.0, 0.1562], ["Si", 0.6667, 0.1667, 0.1562], ["Si", 0.8333, 0.5, 0.1562], ["Si", 0.0, 0.8333, 0.1562], ["Si", 0.0, 0.3333, 0.1562], ["C", 1.0, 0.5, 0.1691], ["C", 0.1667, 0.8333, 0.1691], ["C", 0.0, 0.0, 0.1691], ["C", 0.1667, 0.3333, 0.1691], ["C", 0.3333, 0.6667, 0.1691], ["C", 0.3333, 0.1667, 0.1691], ["C", 0.5, 0.5, 0.1691], ["C", 0.6667, 0.8333, 0.1691], ["C", 0.5, 1.0, 0.1691], ["C", 0.6667, 0.3333, 0.1691], ["C", 0.8333, 0.6667, 0.1691], ["C", 0.8333, 0.1667, 0.1691], ["Si", 1.0, 0.5, 0.2083], ["Si", 0.1667, 0.8333, 0.2083], ["Si", 0.0, 0.0, 0.2083], ["Si", 0.1667, 0.3333, 0.2083], ["Si", 0.3333, 0.6667, 0.2083], ["Si", 0.3333, 0.1667, 0.2083], ["Si", 0.5, 0.5, 0.2083], ["Si", 0.6667, 0.8333, 0.2083], ["Si", 0.5, 1.0, 0.2083], ["Si", 0.6667, 0.3333, 0.2083], ["Si", 0.8333, 0.6667, 0.2083], ["Si", 0.8333, 0.1667, 0.2083], ["C", 0.1667, 0.6667, 0.2213], ["C", 0.3333, 0.0, 0.2213], ["C", 0.1667, 0.1667, 0.2213], ["C", 0.3333, 0.5, 0.2213], ["C", 0.5, 0.8333, 0.2213], ["C", 0.5, 0.3333, 0.2213], ["C", 0.6667, 0.6667, 0.2213], ["C", 0.8333, 0.0, 0.2213], ["C", 0.6667, 0.1667, 0.2213], ["C", 0.8333, 0.5, 0.2213], ["C", 0.0, 0.8333, 0.2213], ["C", 0.0, 0.3333, 0.2213], ["H", 0.1667, 0.6667, 0.2435], ["H", 0.3333, 0.0, 0.2435], ["H", 0.1667, 0.1667, 0.2435], ["H", 0.3333, 0.5, 0.2435], ["H", 0.5, 0.8333, 0.2435], ["H", 0.5, 0.3333, 0.2435], ["H", 0.6667, 0.6667, 0.2435], ["H", 0.8333, 0.0, 0.2435], ["H", 0.6667, 0.1667, 0.2435], ["H", 0.8333, 0.5, 0.2435], ["H", 0.0, 0.8333, 0.2435], ["H", 0.0, 0.3333, 0.2435], ["O", 0.7028, 0.9712, 0.6457], ["Ge", 0.7374, 0.0387, 0.7776], ["O", 0.8264, 0.1739, 0.5974], ["Ge", 0.8151, 0.7361, 0.6929], ["O", 0.7797, 0.6918, 0.7743], ["Ba", 0.4422, 0.934, 0.6257], ["O", 0.3053, 0.5336, 0.866], ["O", 0.7814, 0.3283, 0.6884], ["O", 0.4722, 0.0847, 0.8519], ["O", 0.8135, 0.8718, 0.9227], ["O", 0.472, 0.182, 0.6477], ["O", 0.6654, 0.4362, 0.6501], ["Ge", 0.339, 0.9712, 0.6954], ["O", 0.6194, 0.6435, 0.6892], ["O", 0.3495, 0.1863, 0.6022], ["O", 0.3894, 0.0105, 0.771], ["Ge", 0.1708, 0.3809, 0.8498], ["Ge", 0.517, 0.3337, 0.6231], ["O", 0.2631, 0.7839, 0.8448], ["O", 0.0843, 0.5261, 0.7033], ["O", 0.3514, 0.8302, 0.9165], ["Ge", 0.4066, 0.8665, 0.7546], ["O", 0.2679, 0.8736, 0.665], ["O", 0.2044, 0.3793, 0.7726], ["O", 0.4955, 0.5113, 0.7938], ["Ge", 0.8935, 0.8548, 0.759], ["O", 0.9518, 0.7338, 0.9085], ["O", 0.5259, 0.3548, 0.7016], ["Ba", 0.7381, 0.2348, 0.8324], ["O", 0.9464, 0.17, 0.9249], ["O", 0.2551, 0.3072, 0.8283], ["O", 0.5336, 0.1021, 0.6936], ["O", 0.639, 0.3045, 0.6004], ["Ge", 0.142, 0.4201, 0.6853], ["Ba", 0.6107, 0.2942, 0.7559], ["O", 0.6537, 0.3399, 0.9649], ["O", 0.1828, 0.8366, 0.9652], ["O", 0.8437, 0.681, 0.9655], ["Ge", 0.0574, 0.3605, 0.622], ["O", 0.8605, 0.8466, 0.7229], ["Ba", 0.1663, 0.0791, 0.6473], ["Ge", 0.5297, 0.3725, 0.9457], ["O", 0.8328, 0.6709, 0.6025], ["O", 0.3353, 0.6765, 0.9661], ["O", 0.7176, 0.4402, 0.8036], ["O", 0.0044, 0.4717, 0.6026], ["Ge", 0.242, 0.0187, 0.7851], ["O", 0.1888, 0.9736, 0.8187], ["Ge", 0.8352, 0.9959, 0.95], ["Ge", 0.2886, 0.9565, 0.8491], ["Ge", 0.9034, 0.4842, 0.7082], ["O", 0.1403, 0.4768, 0.6507], ["O", 0.8658, 0.4759, 0.7423], ["Ge", 0.4684, 0.4618, 0.6835], ["O", 0.6864, 0.9746, 0.8105], ["O", 0.1325, 0.4559, 0.9179], ["O", 0.4464, 0.2692, 0.9169], ["Ba", 0.1608, 0.1902, 0.733], ["O", 0.0347, 0.2423, 0.695], ["O", 0.7149, 0.6953, 0.8319], ["O", 0.9886, 0.0042, 0.967], ["O", 0.1728, 0.3374, 0.6], ["Ba", 0.0842, 0.6211, 0.8839], ["O", 0.9694, 0.1932, 0.6397], ["O", 0.0718, 0.2274, 0.8725], ["O", 0.5126, 0.475, 0.6004], ["O", 0.2482, 0.0639, 0.7021], ["O", 0.83, 0.1485, 0.9674], ["Ge", 0.6829, 0.5815, 0.8047], ["O", 0.1762, 0.9626, 0.8743], ["Ba", 0.9217, 0.9223, 0.8549], ["O", 0.7957, 0.2215, 0.7763], ["O", 0.6455, 0.5426, 0.9241], ["Ba", 0.0528, 0.5014, 0.7806], ["Ba", 0.5642, 0.1157, 0.903], ["O", 0.3285, 0.2099, 0.7793], ["Ge", 0.8137, 0.7005, 0.9303], ["O", 0.8971, 0.6298, 0.6924], ["Ba", 0.4591, 0.7368, 0.8249], ["Ge", 0.9098, 0.2011, 0.8888], ["Ge", 0.5991, 0.2814, 0.6756], ["Ba", 0.7625, 0.0549, 0.6947], ["O", 0.0434, 0.4083, 0.8326], ["O", 0.9844, 0.4598, 0.9652], ["O", 0.9698, 0.0071, 0.6022], ["Ge", 0.3181, 0.3596, 0.7946], ["O", 0.3178, 0.4649, 0.6988], ["O", 0.6799, 0.8817, 0.5977], ["O", 0.4804, 0.4822, 0.9663], ["O", 0.6006, 0.9534, 0.7509], ["O", 0.3389, 0.8503, 0.7211], ["O", 0.487, 0.9865, 0.9657], ["Ba", 0.4119, 0.5868, 0.9159], ["Ge", 0.8296, 0.0394, 0.6188], ["O", 0.1777, 0.8484, 0.6026], ["O", 0.3265, 0.7218, 0.7761], ["Ge", 0.0374, 0.3523, 0.9453], ["O", 0.884, 0.0125, 0.7658], ["O", 0.3505, 0.1839, 0.9662], ["Ge", 0.3349, 0.8302, 0.9515], ["O", 0.8481, 0.3229, 0.8876], ["O", 0.0849, 0.9265, 0.7635], ["O", 0.8871, 0.8457, 0.6645], ["O", 0.771, 0.0406, 0.8756], ["Ba", 0.0039, 0.663, 0.6396], ["O", 0.404, 0.3971, 0.6501], ["Ba", 0.6323, 0.6882, 0.6328], ["O", 0.1545, 0.3231, 0.9665], ["O", 0.675, 0.8547, 0.967], ["O", 0.3625, 0.6853, 0.6015], ["Ba", 0.1722, 0.0496, 0.9238]]}, "definitions": "The barrier for holes is the channel's valence edge less the insulator's, and that for electrons is the insulator's conduction edge less the channel's. By our own rule, the glass's valence edge passes over one filled level for every 20 anions, which in oxides usually puts it 0.2 to 0.7 eV under the highest, and with nitrogen can put it further. Its conduction edge passes over up to as many empty levels that are spread over fewer than ten atoms.", "run_times": ["r²SCAN and HSE06 on the channel's crystal (8 atoms): 8 s on 16 vCPUs (Intel Xeon).", "melt, quench and vibrations of the glass with PET-MAD, 6 runs (104 atoms): 1,744 to 1,913 s each on 4 vCPUs (AMD EPYC).", "r²SCAN relaxation of the glass in the DFT code, 6 runs (104 atoms): 133 to 1,072 s each on 16 vCPUs (AMD EPYC, Intel Xeon).", "levels of the glass in the DFT code, once with HSE06 and twice with dielectric-dependent PBE0, 6 runs (104 atoms): 379 to 655 s each on 16 vCPUs (AMD EPYC, Intel Xeon).", "melt and quench of the insulator on the channel with PET-MAD, 10 runs (279 atoms): 696 to 2,069 s each on 16 vCPUs (AMD EPYC, Intel Xeon).", "r²SCAN relaxation of the stack in the DFT code, 10 runs (375 atoms): 301 to 569 s each on 16 vCPUs (AMD EPYC, Intel Xeon)."]}